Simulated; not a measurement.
{"material": "Ru(0001) on TaN(10−10) (tungsten carbide structure)", "family": "metal films on conducting carbides and nitrides", "design": {"metal": "Ru(0001)", "substrate": "theta-TaN(10-10)"}, "interface": "Ru(0001) on TaN(10−10) (tungsten carbide structure)", "metal_structure": "hcp", "model": "A clean film on a clean face, at 0 K. It is strained to a common cell with at least six of its atoms to a layer, and never to a smaller one or a multiple of that, even where the two lattices match, so it usually meets the face at many different sites. The work of adhesion is the work to part them, or twice the metal's surface energy if that is less. The contact angle follows from it by the Young–Dupré equation.", "method": "r²SCAN+rVV10 with PAW at 450 eV, in the DFT code. The learned potential PET-MAD searched for the face's reconstruction and the film's placing, and DFT relaxed the lowest that it found, with the ceramic's lower half held and the film's outer layers rigid. There is no dipole correction. Each material's crystal and surface energy, and an insulator's band edges, were calculated once beforehand, and aren't among this design's timed runs.", "check_against_measurements": {"summary": "The work of adhesion was compared with published wetting, mostly read at second hand (Samsonov 1980, Xiao 1996, Nicholas 1998, Frage 2002, and others). Nearly all is of liquid drops, whose works were divided by 0.78, the median ratio of the liquids' measured tensions to the calculated surface energies. Only six pairs on these crystals were scored, too few for a verdict. Changes between Ag, Cu, Co and Ni on TiN were 0.89 J/m² off, against 1.68 for predicting none. The one change of substrate was 2.7 J/m² off, against a single doubtful angle for Co on ZrN, so the least change is supported only for a change of metal. On TiN and TiC, Ag, Cu, Co and Sn came out 0.5 to 1.2 J/m² too high. Pairs that reacted in the laboratory or were disputed were left out, though some are allowed here, such as Co on TiC. The angle was not scored, and the height is unchecked. Those six are all on the rock salt structure. Two that were found later, Cu on Mo₂C and Ag on Ti₂SnC, were missed by 0.1 and 0.2 J/m². The second was calculated to wet fully, so its value is just twice silver's surface energy. The other structures are unchecked, as are films of Sb, Bi and compounds.", "properties": {"work of adhesion": {"bar": "missed, with an error in a change of 1.30 J/m² where at most 0.45 was allowed, on 4 independent changes where 8 were needed", "least_change_taken_as_resolved": "1.5 J/m²"}}}, "known_limit": "The work to part is the strained film's, while the metal's surface energy is the unstrained one. The contact angle, the cap on the work of adhesion and any interface energy therefore mix the two, and may be biased where the strain changes the film's area by over 5%, as it does in this cell. The size of that bias wasn't calculated.", "work_of_adhesion_J_per_m2": 2.8, "work_to_part_J_per_m2": 2.8, "work_to_part_before_sides_relax_J_per_m2": 3.08, "work_to_part_by_PET_MAD_J_per_m2": 1.69, "contact_angle_degrees": 98, "metal_surface_energy_J_per_m2": 3.24, "ceramic_surface_energy_mean_of_both_faces_J_per_m2": 2.44, "first_layer_above_highest_ceramic_atom_angstrom": 1.97, "first_layer_to_nearest_ceramic_atom": {"Ru–Ta": {"least_angstrom": 2.87, "mean_angstrom": 2.98}, "Ru–N": {"least_angstrom": 2.08, "mean_angstrom": 2.33}}, "in_the_top_angstrom_of_a_cell_of_the_bare_face": "1 N and 1 Ta", "area_angstrom2": 84.4, "film_principal_strains": [-0.0396, -0.0692], "angle_as_laid_between_film_shortest_in_plane_bond_and_face_shortest_repeat_degrees": 27.0, "k_mesh": [3, 3, 1], "crystals": ["TaN is indexed in P-6m2, with a = 2.930 Å, c = 2.880 Å, as DFT relaxed it. It started from the Crystallography Open Database's entry 1538016, which PET-MAD relaxed first."], "structure_relaxed_by_PET_MAD": {"cell_angstrom": [[-2.93, -8.64, 0.0], [8.789, -2.88, 0.0], [0.0, 0.0, 28.17]], "elements": ["Ta", "Ta", "Ta", "Ta", "Ta", "Ta", "Ta", "Ta", "Ta", "Ta", "N", "N", "N", "N", "N", "N", "N", "N", "N", "N", "Ta", "Ta", "Ta", "Ta", "Ta", "Ta", "Ta", "Ta", "Ta", "Ta", "N", "N", "N", "N", "N", "N", "N", "N", "N", "N", "Ta", "Ta", "Ta", "Ta", "Ta", "Ta", "Ta", "Ta", "Ta", "Ta", "N", "N", "N", "N", "N", "N", "N", "N", "N", "N", "Ta", "Ta", "Ta", "Ta", "Ta", "Ta", "Ta", "Ta", "Ta", "Ta", "N", "N", "N", "N", "N", "N", "N", "N", "N", "N", "Ru", "Ru", "Ru", "Ru", "Ru", "Ru", "Ru", "Ru", "Ru", "Ru", "Ru", "Ru", "Ru", "Ru", "Ru", "Ru", "Ru", "Ru", "Ru", "Ru", "Ru", "Ru", "Ru", "Ru", "Ru", "Ru", "Ru", "Ru", "Ru", "Ru", "Ru", "Ru", "Ru", "Ru", "Ru", "Ru", "Ru", "Ru", "Ru", "Ru", "Ru", "Ru", "Ru", "Ru", "Ru", "Ru", "Ru", "Ru", "Ru", "Ru", "Ru", "Ru", "Ru", "Ru", "Ru", "Ru", "Ru", "Ru", "Ru", "Ru"], "positions_angstrom": [[4.371, -10.097, 5.958], [4.371, -1.457, 5.958], [1.441, -1.457, 5.958], [4.371, -7.217, 5.958], [1.441, -7.217, 5.958], [-1.488, -7.217, 5.958], [4.371, -4.337, 5.958], [1.441, -4.337, 5.958], [7.301, -7.217, 5.958], [7.301, -4.337, 5.958], [5.835, -8.658, 5.5], [2.905, -8.658, 5.5], [-0.025, -8.658, 5.5], [5.835, -5.778, 5.5], [2.905, -5.778, 5.5], [-0.025, -5.778, 5.5], [5.835, -2.898, 5.5], [2.905, -2.898, 5.5], [-0.025, -2.898, 5.5], [8.764, -2.898, 5.5], [5.86, -8.641, 8.303], [2.93, -8.641, 8.303], [0.0, -8.641, 8.303], [5.86, -5.761, 8.303], [2.93, -5.761, 8.303], [0.0, -5.761, 8.303], [5.86, -2.881, 8.303], [2.93, -2.881, 8.303], [0.0, -2.881, 8.303], [0.0, -0.001, 8.303], [4.395, -7.2, 9.175], [1.465, -7.2, 9.175], [-1.465, -7.2, 9.175], [4.395, -4.32, 9.175], [1.465, -4.32, 9.175], [-1.465, -4.32, 9.175], [4.395, -1.44, 9.175], [1.465, -1.44, 9.175], [7.325, -4.32, 9.175], [4.395, -10.08, 9.175], [4.401, -8.639, 10.867], [1.473, -8.639, 10.861], [-1.46, -8.641, 10.858], [4.39, -5.761, 10.864], [1.463, -5.761, 10.867], [-1.463, -5.76, 10.865], [4.396, -2.88, 10.845], [1.463, -2.878, 10.853], [7.323, -5.758, 10.859], [7.329, -2.881, 10.852], [5.86, -7.2, 11.707], [2.934, -7.202, 11.718], [0.007, -7.205, 11.702], [5.852, -4.327, 11.687], [2.92, -4.326, 11.68], [-0.004, -4.316, 11.694], [2.945, -10.076, 11.68], [2.94, -1.436, 11.689], [0.002, -1.44, 11.713], [5.87, -10.088, 11.694], [5.872, -8.635, 13.446], [2.951, -8.645, 13.456], [0.019, -8.654, 13.451], [5.844, -5.744, 13.455], [2.915, -5.755, 13.461], [-0.002, -5.764, 13.443], [5.863, -2.881, 13.408], [2.923, -2.875, 13.406], [-0.011, -2.87, 13.452], [0.013, -0.005, 13.457], [4.412, -7.18, 14.188], [1.46, -7.238, 14.154], [-1.455, -7.241, 14.081], [4.333, -4.274, 14.053], [1.425, -4.278, 14.076], [-1.459, -4.28, 14.093], [4.456, -1.477, 14.059], [1.508, -1.455, 14.123], [7.278, -4.294, 14.108], [4.438, -10.12, 14.066], [6.104, -8.551, 16.36], [7.245, -10.763, 16.085], [9.823, -10.955, 16.124], [12.356, -11.202, 16.29], [5.894, -12.979, 16.22], [8.366, -13.134, 16.06], [10.912, -13.288, 16.059], [4.69, -10.578, 16.103], [4.538, -15.142, 16.079], [7.088, -15.315, 16.124], [9.649, -15.495, 16.06], [3.418, -12.792, 16.054], [5.704, -17.378, 16.359], [8.241, -17.562, 16.326], [10.775, -17.811, 16.158], [4.756, -9.192, 18.375], [5.936, -11.469, 18.303], [8.475, -11.669, 18.257], [11.003, -11.871, 18.284], [4.573, -13.582, 18.289], [7.128, -13.775, 18.268], [9.655, -13.97, 18.224], [12.183, -14.17, 18.231], [3.21, -15.673, 18.351], [5.75, -15.866, 18.332], [8.301, -16.064, 18.32], [10.838, -16.269, 18.267], [7.307, -9.384, 18.405], [9.844, -9.569, 18.411], [9.462, -18.377, 18.398], [6.086, -8.529, 20.542], [7.258, -10.833, 20.542], [9.797, -11.025, 20.542], [12.336, -11.217, 20.542], [5.89, -12.945, 20.542], [8.43, -13.137, 20.542], [10.969, -13.329, 20.542], [4.718, -10.641, 20.542], [4.523, -15.057, 20.542], [7.062, -15.249, 20.542], [9.602, -15.441, 20.542], [3.351, -12.753, 20.542], [5.695, -17.361, 20.542], [8.234, -17.553, 20.542], [10.774, -17.745, 20.542], [4.784, -9.169, 22.67], [5.956, -11.473, 22.67], [8.495, -11.665, 22.67], [11.034, -11.857, 22.67], [4.588, -13.585, 22.67], [7.128, -13.777, 22.67], [9.667, -13.969, 22.67], [12.206, -14.161, 22.67], [3.221, -15.697, 22.67], [5.76, -15.889, 22.67], [8.299, -16.081, 22.67], [10.839, -16.273, 22.67], [7.323, -9.361, 22.67], [9.862, -9.553, 22.67], [9.471, -18.385, 22.67]]}, "structure_relaxed_by_DFT": {"cell_angstrom": [[-2.93, -8.64, 0.0], [8.789, -2.88, 0.0], [0.0, 0.0, 28.17]], "elements": ["Ta", "Ta", "Ta", "Ta", "Ta", "Ta", "Ta", "Ta", "Ta", "Ta", "N", "N", "N", "N", "N", "N", "N", "N", "N", "N", "Ta", "Ta", "Ta", "Ta", "Ta", "Ta", "Ta", "Ta", "Ta", "Ta", "N", "N", "N", "N", "N", "N", "N", "N", "N", "N", "Ta", "Ta", "Ta", "Ta", "Ta", "Ta", "Ta", "Ta", "Ta", "Ta", "N", "N", "N", "N", "N", "N", "N", "N", "N", "N", "Ta", "Ta", "Ta", "Ta", "Ta", "Ta", "Ta", "Ta", "Ta", "Ta", "N", "N", "N", "N", "N", "N", "N", "N", "N", "N", "Ru", "Ru", "Ru", "Ru", "Ru", "Ru", "Ru", "Ru", "Ru", "Ru", "Ru", "Ru", "Ru", "Ru", "Ru", "Ru", "Ru", "Ru", "Ru", "Ru", "Ru", "Ru", "Ru", "Ru", "Ru", "Ru", "Ru", "Ru", "Ru", "Ru", "Ru", "Ru", "Ru", "Ru", "Ru", "Ru", "Ru", "Ru", "Ru", "Ru", "Ru", "Ru", "Ru", "Ru", "Ru", "Ru", "Ru", "Ru", "Ru", "Ru", "Ru", "Ru", "Ru", "Ru", "Ru", "Ru", "Ru", "Ru", "Ru", "Ru"], "positions_angstrom": [[4.371, -10.097, 5.958], [4.371, -1.457, 5.958], [1.441, -1.457, 5.958], [4.371, -7.217, 5.958], [1.441, -7.217, 5.958], [-1.488, -7.217, 5.958], [4.371, -4.337, 5.958], [1.441, -4.337, 5.958], [7.301, -7.217, 5.958], [7.301, -4.337, 5.958], [5.835, -8.658, 5.5], [2.905, -8.658, 5.5], [-0.025, -8.658, 5.5], [5.835, -5.778, 5.5], [2.905, -5.778, 5.5], [-0.025, -5.778, 5.5], [5.835, -2.898, 5.5], [2.905, -2.898, 5.5], [-0.025, -2.898, 5.5], [8.764, -2.898, 5.5], [5.86, -8.641, 8.303], [2.93, -8.641, 8.303], [0.0, -8.641, 8.303], [5.86, -5.761, 8.303], [2.93, -5.761, 8.303], [0.0, -5.761, 8.303], [5.86, -2.881, 8.303], [2.93, -2.881, 8.303], [0.0, -2.881, 8.303], [0.0, -0.001, 8.303], [4.395, -7.2, 9.175], [1.465, -7.2, 9.175], [-1.465, -7.2, 9.175], [4.395, -4.32, 9.175], [1.465, -4.32, 9.175], [-1.465, -4.32, 9.175], [4.395, -1.44, 9.175], [1.465, -1.44, 9.175], [7.325, -4.32, 9.175], [4.395, -10.08, 9.175], [4.4, -8.64, 10.868], [1.471, -8.64, 10.859], [-1.461, -8.64, 10.854], [4.39, -5.762, 10.863], [1.462, -5.762, 10.869], [-1.464, -5.761, 10.87], [4.394, -2.881, 10.843], [1.461, -2.881, 10.85], [7.322, -5.762, 10.857], [7.329, -2.881, 10.847], [5.857, -7.201, 11.717], [2.932, -7.202, 11.726], [0.005, -7.203, 11.71], [5.853, -4.324, 11.692], [2.919, -4.323, 11.691], [-0.006, -4.319, 11.702], [2.94, -10.078, 11.688], [2.934, -1.44, 11.695], [-0.0, -1.442, 11.708], [5.867, -10.083, 11.697], [5.865, -8.648, 13.46], [2.932, -8.653, 13.44], [0.005, -8.65, 13.417], [5.854, -5.754, 13.426], [2.925, -5.755, 13.449], [0.0, -5.763, 13.461], [5.862, -2.884, 13.378], [2.925, -2.88, 13.387], [-0.008, -2.878, 13.419], [0.006, -0.005, 13.41], [4.397, -7.183, 14.165], [1.463, -7.242, 14.127], [-1.459, -7.253, 14.055], [4.353, -4.281, 14.041], [1.446, -4.277, 14.054], [-1.463, -4.278, 14.071], [4.44, -1.479, 14.052], [1.492, -1.452, 14.12], [7.283, -4.299, 14.094], [4.418, -10.13, 14.041], [6.11, -8.549, 16.329], [7.264, -10.762, 16.053], [9.833, -10.956, 16.101], [12.373, -11.199, 16.246], [5.91, -12.962, 16.17], [8.386, -13.121, 16.072], [10.92, -13.283, 16.055], [4.703, -10.577, 16.05], [4.544, -15.126, 16.054], [7.09, -15.307, 16.078], [9.653, -15.489, 16.03], [3.418, -12.791, 16.046], [5.706, -17.367, 16.329], [8.238, -17.549, 16.279], [10.782, -17.792, 16.137], [4.77, -9.165, 18.359], [5.944, -11.466, 18.288], [8.486, -11.663, 18.268], [11.021, -11.856, 18.274], [4.583, -13.568, 18.253], [7.127, -13.762, 18.25], [9.657, -13.958, 18.232], [12.191, -14.157, 18.235], [3.219, -15.665, 18.335], [5.756, -15.863, 18.326], [8.301, -16.06, 18.305], [10.842, -16.253, 18.255], [7.31, -9.36, 18.4], [9.849, -9.552, 18.379], [9.467, -18.367, 18.347], [6.089, -8.515, 20.498], [7.261, -10.819, 20.498], [9.8, -11.011, 20.498], [12.339, -11.203, 20.498], [5.894, -12.931, 20.498], [8.433, -13.123, 20.498], [10.972, -13.315, 20.498], [4.722, -10.627, 20.498], [4.527, -15.043, 20.498], [7.066, -15.235, 20.498], [9.605, -15.427, 20.498], [3.355, -12.739, 20.498], [5.698, -17.348, 20.498], [8.238, -17.54, 20.498], [10.777, -17.732, 20.498], [4.787, -9.155, 22.626], [5.959, -11.459, 22.626], [8.498, -11.651, 22.626], [11.037, -11.843, 22.626], [4.592, -13.572, 22.626], [7.131, -13.764, 22.626], [9.67, -13.956, 22.626], [12.209, -14.148, 22.626], [3.224, -15.684, 22.626], [5.764, -15.876, 22.626], [8.303, -16.067, 22.626], [10.842, -16.26, 22.626], [7.326, -9.347, 22.626], [9.865, -9.539, 22.626], [9.475, -18.372, 22.626]]}, "run_times": ["search of a film's placings with PET-MAD (140 atoms): 122 s on 16 vCPUs (AMD EPYC).", "r²SCAN+rVV10 relaxation of a slab, 5 runs (60 to 140 atoms): 36 to 400 s each on 16 vCPUs (AMD EPYC, Intel Xeon)."]}